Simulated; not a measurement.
{"formula": "SiC", "space_group": "P6_3mc", "property": "point defect", "of": {"defect": "Zr on Si's site", "site": ["Si", "2a", 0, 0, 0]}, "method": {"name": "HSE06 supercell at one k-point, with the atoms relaxed from where r²SCAN left them after a search in PBEsol, and corrected for its size, with r²SCAN's changes of energy in a larger supercell of 184 atoms", "program": "VASP 6.6.1, with our DFT code for the band gap and the permittivities, and pydefect 0.10.1 for the correction", "known_error": "Twelve levels of V to Ni in five semiconductors, none an oxide or halide, lay 0.2 eV too near the valence band on average and up to 0.75; those tests had no larger supercell, no relaxation in the hybrid and no 4d or 5d guest. This method failed a later check on impurities of many sorts, though it would have passed without the cases in Ge. It missed 11 of 52 measured levels, and we allowed at most a fifth. With each missed one put at a band edge, it was off by 17% of the gap on average, and a guess of mid-gap by 24%. That leaves out 54 more, which it hadn't settled or hadn't been run for. Of the 33 in hosts other than Ge it missed 2, and was off by 9%, against that guess's 24%."}, "notes": ["Where Zr has a partly filled d or f shell, its levels are less sure, since its starting structures and spins come from semilocal functionals, and a hybrid too can misplace such a shell.", "An electron that might trap itself beside it wasn't sought. Only the nearest neighbours are listed, so longer bonds may be left out. An element's sites are numbered in the order in which the structure lists them.", "The remaining notes are on the crystal's structure and ground state.", "A crystal with this formula and space group has been made, but this one began from another, predicted structure, and needn't have the same arrangement of atoms.", "The gap in r²SCAN is typically 20 to 30% too narrow, by our tests."], "caution": "Some of these results are doubtful; see the notes after them.", "structure": {"cell": {"a": 3.078, "c": 10.076}, "sites": [["Si", "2a", 0, 0, 0], ["Si", "2b", "1/3", "2/3", 0.2501], ["C", "2a", 0, 0, 0.1874], ["C", "2b", "1/3", "2/3", 0.4381]], "relaxed_in": "r²SCAN", "starting_structure": "a calculated one from the Alexandria database"}, "values": {"host_band_gap_eV": 3.14, "stable_charges": [0], "transition_levels": []}, "ground_state": {"method": "r²SCAN", "program": "our DFT code", "energy_above_hull_meV_per_atom": 0, "magnetic_order": "none"}, "notes_on_the_results": {"notes": ["Charges from +2 to −2 were calculated, in a supercell of 96 atoms whose images lie 10.1 Å apart. There, at one mean-value k-point, away from Γ, VASP relaxed 35 defect structures with PBEsol, and then, with r²SCAN, the best at each charge that the defect held. A relaxation stops, often at its first step in the second functional, once it is predicted to gain under 4 meV more in the first or 8 meV in the second, and that gain is counted. One that runs out of steps may have up to 50 meV left. The size correction (after Kumagai and Oba) uses a static permittivity of 9.8 to 10.4 by axis. Each of two sites of Si had its own search through the charges. The numbers here are for the site Si1, on which the defect costs least in r²SCAN, to within 0.1 eV, in mid-gap.", "VASP then relaxed the perfect cell and three of the defect's structures in HSE06, on the same lattice. The perfect cell's atoms hardly moved. The valence-band top is the perfect cell's highest level, moved by r²SCAN's step from its k-point to the true top, and the gap of 3.1 eV is HSE06's by our DFT code.", "With r²SCAN, VASP also relaxed the states that are stable or nearly so in a larger supercell, of 184 atoms whose images lie 13.0 Å apart, and corrected them likewise. That changed their energies by −0.06 eV at 0. HSE06 wasn't run in that cell, and its energies at those charges are given the same changes.", "The defect is neutral at every Fermi level, with no level found in the gap. No positive state was found to be stable in the gap. No negative state was found to be stable in the gap (though the crossing (0/−1) lies only 0.34 eV inside the conduction band).", "Counting from the valence-band top, the study from r²SCAN's energies, in the same gap, has no level in the gap.", "At a charge of 0, it has 4 C at 2.10 to 2.14 Å, where Si had 4 C at 1.88 Å.", "The defect's own relaxation in HSE06 gained 0.00 eV at 0, 0.01 eV at −1 and 0.01 eV at −2.", "The levels on the other site are only for information, and are from r²SCAN's energies in the first supercell, counted from HSE06's valence-band top. On Si2 it costs 0.26 eV more in mid-gap, and has no level in the gap.", "HSE06 often makes so wide a gap too narrow, by a few tenths of an eV or, in the widest, by over 2 eV, so levels may lie further from one edge or both than is given, and one just inside the true gap may be missed.", "The functionals r²SCAN and HSE06 agree that this defect stays neutral, with no donor or acceptor level. These results aren't independent: the hybrid starts from r²SCAN's structures and spins and tries no other charge, and r²SCAN takes HSE06's band edges. The defect wasn't calculated in DD-RSH-CAM.", "Across a series of dopants on Si's site in this crystal, r²SCAN, HSE06 and DD-RSH-CAM agree on the trend of the levels that all three give as values. Among 8 dopants, 39 pairs of those levels have the same charges and lie at least 5% of the gap apart in some functional, and all three put 39 of these pairs in the same order. That leaves out any level that one of them doesn't settle, on which they may agree less. On whether a dopant can turn positive, negative, both or neither anywhere in the gap, they agree for 6 of the 8 whose stable charges all three give."]}, "run_times": {"this_property": ["Our DFT code, r²SCAN single point (8 atoms, 192 k-points): 10 s on 4 vCPUs (Intel Xeon).", "Our DFT code, HSE06 single point with band energies (8 atoms, 192 k-points, bands at 2 k-points): 10 s on 16 vCPUs (Intel Xeon).", "Our DFT code, r²SCAN single point with band energies (8 atoms, 300 k-points, bands at 4 k-points): 7 s on 4 vCPUs (Intel Xeon).", "Our DFT code, r²SCAN DFPT Γ-point phonons, permittivity and Born charges with their ground state (8 atoms, 192 k-points, further k-points of its own for the field's response): 13 s on 16 vCPUs (Intel Xeon).", "pydefect, finite-size charge corrections, 41 runs: 2 to 6 s each on 4 vCPUs (AMD EPYC), summing to 1.7 min.", "Its runs, timed or not, include those on the perfect crystal, and the semilocal search for the defect's structures."]}}